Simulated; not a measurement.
{"material": "A free film of polar orthorhombic (Pca2₁) Hf0.5Zr0.5O2 with (100) faces, 6 layers of cations thick, in a 1×2 cell, at its crystal's own lattice, bare, doped with 1 × (1 Si for Hf) in the cell", "series": ["A free film of Hf0.5Zr0.5O2, 6 layers of cations thick, with 4 in each, at its crystal's own lattice, doped with 1 × (1 Si for Hf) in the cell. What changes is the phase and its face.", "A free film of a compound in the phase polar orthorhombic (Pca2₁) with (100) faces, 6 layers of cations thick, in a 1×2 cell, at its crystal's own lattice, bare, doped with 1 × (1 Si for the host's cation) in the cell. What changes is the compound.", "A free film of polar orthorhombic (Pca2₁) Hf0.5Zr0.5O2 with (100) faces, 6 layers of cations thick, in a 1×2 cell, at its crystal's own lattice, bare, doped with 1 × (a dopant's neutral group) in the cell. What changes is the dopant."], "method": "Plane-wave PAW DFT in VASP 6.6.1, with static nuclei and a 600 eV cutoff, on a neutral periodic film of Zr12Hf11SiO48 with 14 Å of vacuum and a dipole correction. It was cut from the crystal's r²SCAN+rVV10 structure (indexed on a cell of 5.248, 5.039 and 5.061 Å at 90.0°, 90.2° and 90.0°), with a face of 5.039 × 10.123 Å at 90.0°. Hf and Zr fill alternate planes, which cross the film. Energies are on a 2×1 k-mesh that is shifted off Γ. Levels are on a 2×1 one with Γ, which can miss a band's edge, and so are HSE06's energies, as differences from r²SCAN+rVV10's. One-shot HSE06 is HSE06's energy and levels on r²SCAN+rVV10's orbitals, without self-consistency. There is no vibrational energy, substrate or electrode. The cell has 24 cation sites, 4 in each layer, so the dopants aren't dilute. At each depth the learned potential PET-MAD, with an electrostatic term of ours, searched their sites and surroundings, from the undoped film's r²SCAN+rVV10 structure. The dopants stay in the named layers of cations, or for an anion beside them, and anything that only balances their charge may lie about a layer further. The middle is only 2 layers under a face's, so it isn't the bulk. It is both central layers, which dopants may share, so the sign of the vacuum's step there can depend on which the search took. A dopant may also take a Zr's place, and that Zr then takes a nearby Hf's in its layer. r²SCAN+rVV10 relaxed the lowest few, with every atom free and steps from PET-MAD, and the other functionals' values are single points on the lowest that keeps the phase, or failing that the lowest. For the solution energy the undoped film takes up 1 cation of α-cristobalite and gives off 1 cation of monoclinic HfO2. By our own mark, a doped film keeps its phase if the bonds of the half of its cations that lie furthest from the dopants are, as vectors, within 0.16 Å of the undoped film's on average.", "known_errors": ["r²SCAN+rVV10's segregation energies, against 4 estimated from annealed surfaces (Y in ZrO2 and Al2O3, Ca in MgO and Mg in Al2O3): 143% off on average (our mark is 50%), and 3 are too large in size; 4 of 4 have the right sign. This missed our marks. Their trends across dopants, and the solution energies, are unchecked.", "The crystals' ionisation energies in HSE06, one-shot or self-consistent, against 9 from photoemission on oxides and GaN: 7% off on average (our mark is 10%), and 3 are too large in size; the changes between them are 71% off (mark 50%), and 24 of 27 go the right way. This missed our marks.", "A search with twice the effort, from another seed, found a lower form, by over 0.05 eV a cell, in 3 of 35 of the dopants' depths that keep their phase. The largest gain was 1.05 eV a cell, or 70% of their mean solution energy.", "In PBEsol, Quantum ESPRESSO's energies for each area differ from VASP's by 1.1% on average, in 82 of our bare films.", "On average over the 306 of our bare Hf0.5Zr0.5O2 films that had both, one-shot HSE06 differs from self-consistent HSE06 by 0.2% in the energy for each area, +0.05 eV (+0.6%) in the ionisation energy and +0.13 eV (+2.4%) in the gap.", "A dopant's own empty level may be further off. One-shot gaps are wider than self-consistent ones by 10% in TiO2, 32% in CeO2, and within 5% of them in our other compounds that had both.", "A doped film often has several nearly tied forms, and which is lowest can change the vacuum's step by 1 eV, or as much as its whole size."], "doubts": ["Some of these results are doubtful; see the notes after them."], "thickness_at_the_crystal's_density_nm": 1.57, "segregation_energy_eV_per_Si": {"about": "The film's energy with the dopants there, over that with them in its middle.", "in the top layer": {"r²SCAN+rVV10": -0.323, "r²SCAN": -0.236, "PBEsol": -0.217, "LDA": -0.22, "one-shot HSE06": -0.11, "methods_agree_on_the_sign": "yes"}, "in the second layer": {"r²SCAN+rVV10": 0.097, "r²SCAN": 0.159, "PBEsol": 0.143, "LDA": 0.13, "one-shot HSE06": 0.262, "methods_agree_on_the_sign": "yes"}}, "about_the_edges": "Against the vacuum beside each face. The film's own edges are its last filled and first empty levels, wherever in the film they lie.", "the_undoped_film's_own_edges_eV": {"r²SCAN+rVV10": {"top": {"ionisation_energy": 7.39, "electron_affinity": 3.5}, "bottom": {"ionisation_energy": 7.58, "electron_affinity": 3.69}, "gap": 3.89}, "one-shot HSE06": {"top": {"ionisation_energy": 8.16, "electron_affinity": 3.04}, "bottom": {"ionisation_energy": 8.35, "electron_affinity": 3.23}, "gap": 5.12}}, "about_the_sites": "Coordinations are Hoppe's effective ones, with their weighted bond lengths, and charges are Bader's.", "with_the_dopants": {"in the top layer": {"search": "PET-MAD relaxed 180 starts, of which 9 left the phase, and r²SCAN+rVV10 relaxed 4. Of PET-MAD's starts, 6 came from the forms that like dopants or hosts take. The others ended -0.26 (out of the phase), +0.17 and +0.34 eV from this one.", "r²SCAN+rVV10_change_in_the_bonds_far_from_them_A": 0.02, "that_change_in_each_layer_from_the_top_A": [0.28, 0.2, 0.05, 0.02, 0.02, 0.01], "solution_energy_eV_per_Si": {"r²SCAN+rVV10": -0.189, "r²SCAN": -0.064, "PBEsol": -0.036, "LDA": -0.078, "one-shot HSE06": 0.165, "methods_agree_on_the_sign": "no"}, "change_from_the_undoped_film_in_the_top's_vacuum_over_the_bottom's_eV": {"r²SCAN+rVV10": -0.06, "r²SCAN": -0.05, "PBEsol": -0.05, "LDA": -0.05}, "the_film's_own_edges_eV": {"r²SCAN+rVV10": {"top": {"ionisation_energy": 7.33, "electron_affinity": 3.24}, "bottom": {"ionisation_energy": 7.58, "electron_affinity": 3.49}, "gap": 4.1}, "one-shot HSE06": {"top": {"ionisation_energy": 8.1, "electron_affinity": 2.76}, "bottom": {"ionisation_energy": 8.36, "electron_affinity": 3.01}, "gap": 5.35}}, "r²SCAN+rVV10_sites": [{"what": "Si", "depth_under_the_top_layer_A": 0.01, "coordination": 4.0, "bond_A": 1.672, "bader_charge_e": 3.18}]}, "in the second layer": {"search": "PET-MAD relaxed 181 starts, of which 88 left the phase, and r²SCAN+rVV10 relaxed 4. Of PET-MAD's starts, 7 came from the forms that like dopants or hosts take. The others ended -0.05 (out of the phase), +0.00 and +0.01 eV from this one.", "r²SCAN+rVV10_change_in_the_bonds_far_from_them_A": 0.05, "that_change_in_each_layer_from_the_top_A": [0.34, 0.41, 0.17, 0.07, 0.04, 0.02], "solution_energy_eV_per_Si": {"r²SCAN+rVV10": 0.231, "r²SCAN": 0.331, "PBEsol": 0.324, "LDA": 0.272, "one-shot HSE06": 0.536, "methods_agree_on_the_sign": "yes"}, "change_from_the_undoped_film_in_the_top's_vacuum_over_the_bottom's_eV": {"r²SCAN+rVV10": 0.07, "r²SCAN": 0.07, "PBEsol": 0.06, "LDA": 0.06}, "the_film's_own_edges_eV": {"r²SCAN+rVV10": {"top": {"ionisation_energy": 7.47, "electron_affinity": 3.46}, "bottom": {"ionisation_energy": 7.59, "electron_affinity": 3.58}, "gap": 4.01}, "one-shot HSE06": {"top": {"ionisation_energy": 8.24, "electron_affinity": 3.0}, "bottom": {"ionisation_energy": 8.36, "electron_affinity": 3.12}, "gap": 5.24}}, "r²SCAN+rVV10_sites": [{"what": "Si", "depth_under_the_top_layer_A": 2.63, "coordination": 4.0, "bond_A": 1.667, "bader_charge_e": 3.2}]}, "in the middle": {"search": "PET-MAD relaxed 70 starts, of which 70 left the phase, and r²SCAN+rVV10 relaxed 2. Of PET-MAD's starts, 6 came from the forms that like dopants or hosts take. None kept it in PET-MAD's first search, so one of DFT's starts had the dopants simply put in the undoped film. The others ended +0.06 (out of the phase) eV from this one.", "r²SCAN+rVV10_change_in_the_bonds_far_from_them_A": 0.37, "that_change_in_each_layer_from_the_top_A": [0.31, 0.53, 0.46, 0.43, 0.39, 0.33], "solution_energy_eV_per_Si": {"r²SCAN+rVV10": 0.134, "r²SCAN": 0.172, "PBEsol": 0.181, "LDA": 0.142, "one-shot HSE06": 0.274, "methods_agree_on_the_sign": "yes"}, "change_from_the_undoped_film_in_the_top's_vacuum_over_the_bottom's_eV": {"r²SCAN+rVV10": 0.04, "r²SCAN": 0.04, "PBEsol": 0.04, "LDA": 0.04}, "the_film's_own_edges_eV": {"r²SCAN+rVV10": {"top": {"ionisation_energy": 7.41, "electron_affinity": 3.38}, "bottom": {"ionisation_energy": 7.56, "electron_affinity": 3.54}, "gap": 4.02}, "one-shot HSE06": {"top": {"ionisation_energy": 8.18, "electron_affinity": 2.93}, "bottom": {"ionisation_energy": 8.33, "electron_affinity": 3.08}, "gap": 5.26}}, "r²SCAN+rVV10_sites": [{"what": "Si", "depth_under_the_top_layer_A": 5.3, "coordination": 4.0, "bond_A": 1.663, "bader_charge_e": 3.2}]}}, "r²SCAN+rVV10_structure_with_the_dopants_in_the_top_layer": {"cell_A": [[5.039, 0.0, 0.0], [0.0, 10.123, 0.0], [0.0, 0.0, 29.3]], "fractional_positions": {"O": "0.4958 0.9585 0.7611; 0.0284 0.2418 0.7561; 0.4881 0.5145 0.7500; 0.0467 0.7129 0.7475; 0.9614 0.9993 0.7030; 0.5276 0.2167 0.7002; 0.0640 0.5043 0.6961; 0.4499 0.7044 0.6896; 0.4789 0.9717 0.6740; 0.9899 0.2559 0.6659; 0.5826 0.4488 0.6647; 0.9198 0.7743 0.6598; 0.0468 0.0282 0.6106; 0.0617 0.5345 0.6072; 0.5245 0.2328 0.6018; 0.5165 0.7352 0.5956; 0.5224 0.9863 0.5856; 0.5267 0.4905 0.5813; 0.0577 0.2848 0.5725; 0.0489 0.7810 0.5699; 0.9380 0.0393 0.5204; 0.9381 0.5350 0.5178; 0.4650 0.2385 0.5081; 0.4644 0.7403 0.5049; 0.4628 0.9913 0.4952; 0.4641 0.4915 0.4933; 0.9344 0.2861 0.4804; 0.9345 0.7869 0.4798; 0.0512 0.0386 0.4292; 0.0512 0.5378 0.4278; 0.5255 0.2405 0.4175; 0.5269 0.7409 0.4158; 0.5251 0.9921 0.4035; 0.5245 0.4923 0.4026; 0.0549 0.2857 0.3901; 0.0558 0.7860 0.3898; 0.9492 0.0326 0.3377; 0.9500 0.5319 0.3369; 0.4769 0.2403 0.3287; 0.4770 0.7406 0.3277; 0.4738 0.9913 0.3088; 0.4742 0.4915 0.3082; 0.9543 0.2747 0.3001; 0.9551 0.7742 0.2999; 0.9923 0.0062 0.2447; 0.9925 0.5061 0.2440; 0.4875 0.2378 0.2395; 0.4885 0.7385 0.2389", "Hf": "0.2680 0.0950 0.7306; 0.7338 0.1070 0.6444; 0.7333 0.6092 0.6356; 0.2624 0.1137 0.5529; 0.2622 0.6132 0.5478; 0.7295 0.1150 0.4610; 0.7303 0.6156 0.4593; 0.2587 0.1177 0.3699; 0.2589 0.6179 0.3689; 0.7349 0.1224 0.2774; 0.7352 0.6225 0.2768", "Si": "0.2629 0.6072 0.7251", "Zr": "0.7424 0.8419 0.7232; 0.7813 0.3666 0.7231; 0.2572 0.3701 0.6328; 0.2463 0.8586 0.6308; 0.7382 0.3626 0.5403; 0.7302 0.8662 0.5401; 0.2571 0.3658 0.4498; 0.2595 0.8658 0.4497; 0.7354 0.8674 0.3595; 0.7368 0.3677 0.3595; 0.2502 0.8674 0.2697; 0.2486 0.3677 0.2697"}}, "notes_on_the_results": {"doubts": ["The film with the dopants in the top layer is only metastable. Another, in which the bonds far from them change by 0.44 Å, lies 0.26 eV a cell lower in r²SCAN+rVV10. No barrier towards the lower film was calculated, so this one may only rest on a shoulder on the way there.", "The film with the dopants in the second layer is only metastable. Another, in which the bonds far from them change by 0.34 Å, lies 0.05 eV a cell lower in r²SCAN+rVV10. No barrier towards the lower film was calculated, so this one may only rest on a shoulder on the way there.", "No film that was relaxed with the dopants in the middle keeps its phase: the bonds far from them change by 0.37 Å. So the values there, and the segregation energies that count from them, include that rearrangement of the film, and depend on the search.", "The undoped film may have such a lower form too, whether or not its own record has found one, so this doesn't show that the dopants cause it."]}, "run_times": ["a crystal's r²SCAN+rVV10 relaxation in VASP, with steps from PET-MAD, 2 runs (12 atoms): 281 to 473 s each on 16 vCPUs (AMD EPYC, Intel Xeon).", "a search of the faces with the learned potential PET-MAD, 4 runs (36 to 72 atoms): 195 to 496 s each on 16 vCPUs (AMD EPYC, Intel Xeon).", "a film's r²SCAN+rVV10 relaxation in VASP, with steps from PET-MAD, 18 runs (36 to 72 atoms): 672 to 2,250 s each on 16 vCPUs (AMD EPYC, Intel Xeon).", "a search of the dopants' sites with the learned potential PET-MAD, 6 runs (72 atoms): 107 to 366 s each on 32 vCPUs (AMD EPYC, Intel Xeon).", "a search of the dopants' sites with the learned potential PET-MAD, 6 runs (72 atoms): 77 to 181 s each on 8 vCPUs (AMD EPYC).", "a film's single points in VASP, in r²SCAN+rVV10, r²SCAN, PBEsol and the LDA, with Bader's charges by critic2, 4 runs (72 atoms): 1,357 to 1,769 s each on 16 vCPUs (AMD EPYC, Intel Xeon).", "a film's one-shot HSE06 single point in VASP, after one in r²SCAN+rVV10, 4 runs (72 atoms): 862 to 1,021 s each on 16 vCPUs (AMD EPYC, Intel Xeon).", "a crystal's single points in VASP, in r²SCAN+rVV10, r²SCAN, PBEsol and the LDA, with Bader's charges by critic2, 2 runs (12 to 24 atoms): 203 to 302 s each on 8 vCPUs (AMD EPYC).", "a crystal's one-shot HSE06 single point in VASP, after one in r²SCAN+rVV10 (24 atoms): 170 s on 16 vCPUs (AMD EPYC).", "a crystal's r²SCAN+rVV10 relaxation in VASP, with steps from PET-MAD (12 atoms): 447 s on 8 vCPUs (AMD EPYC).", "a crystal's one-shot HSE06 single point in VASP, after one in r²SCAN+rVV10, 2 runs (12 atoms): 104 to 135 s each on 8 vCPUs (AMD EPYC).", "a crystal's single points in VASP, in r²SCAN+rVV10, r²SCAN, PBEsol and the LDA, with Bader's charges by critic2 (12 atoms): 176 s on 16 vCPUs (AMD EPYC)."]}